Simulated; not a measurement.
{"formula": "HfMn5", "space_group": "F-43m", "property": "a calculation that gave no result", "of": {"calculation": "magnetocrystalline anisotropy", "settings": {"functional": "r2SCAN", "self-consistent": false}}, "method": {"name": "magnetocrystalline anisotropy, for the crystal as relaxed in r²SCAN", "program": "dft"}, "notes": ["The remaining notes are on the crystal's structure and ground state.", "r²SCAN can give a metal moments that are too large, or that the real one lacks, and can choose the wrong order.", "r²SCAN's large moments on Mn made several metals' volumes over 5% too large in our tests."], "caution": "The crystal's structure or ground state is in some doubt; see the notes after the results.", "structure": {"cell": {"a": 7.019}, "sites": [["Hf", "4a", 0, 0, 0], ["Mn", "4c", 0.25, 0.25, 0.25], ["Mn", "16e", 0.6239, 0.6239, 0.6239]], "relaxed_in": "r²SCAN", "starting_structure": "a calculated one from the Alexandria database"}, "ground_state": {"method": "r²SCAN", "program": "dft", "energy_above_hull_meV_per_atom": 86, "magnetic_order": "antiferromagnetic", "kind_of_order_is_decided_in_this_method": false}, "notes_on_the_results": {"notes": ["The anisotropy is not settled, since the spins' response to spin–orbit coupling comes out unstable. An unstable response may be the method's fault, or the calculated collinear order may be no minimum.", "The remaining notes are on the crystal's structure and ground state.", "The magnetic order is undecided, since the lowest states are too close to rank with confidence.", "In its magnetic order, a distortion strains the crystal by up to 2.1% and shifts atoms by up to 0.02 Å, which is averaged out in the structure that is given."]}, "run_times": {"this_calculation": ["r²SCAN single point with force-theorem magnetic anisotropy, stopped by an error, 3 runs (12 atoms, 216 k-points, spin-polarised): 56 to 97 s each on 16 vCPUs (Intel Xeon), summing to 3.9 min."]}}